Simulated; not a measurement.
{"formula": "Ga4Sn", "space_group": "I4/mmm", "property": "electric field gradients and quadrupole couplings", "method": {"name": "r²SCAN", "program": "dft", "known_error": "In our tests on 74 crystals, 83 quadrupole couplings of various elements lay typically 10% from the measured ones, and within 25% four times in five, though small ones can be far off."}, "notes": ["The gradients are for atoms at rest. Vzz is the tensor's principal value of largest size. A coupling is the size of eQVzz/h, for the isotope's tabulated quadrupole moment Q (Stone, IAEA, INDC(NDS)-0833, 2021). A site's number counts its element's sites in the structure's order.", "Spin–orbit coupling is left out, which can move the gradients at and beside Sn. In our tests it moved some heavy elements' by next to nothing, and Bi's in Bi₂Se₃ by over half.", "The remaining notes are on the crystal's structure and ground state.", "r²SCAN puts grey tin, the reference for Sn, about 0.1 eV per atom too far below white tin, the metal (against the real difference in Mehl et al., arXiv:2010.07168). So a metal's formation energy can be about 0.1 eV too high for each Sn atom, as our fit to measured intermetallics also finds, with a wide scatter. That changes its energy above the hull only where elemental Sn is a competing phase."], "caution": "Some of these results are doubtful; see the notes after them.", "structure": {"cell": {"a": 4.289, "c": 11.085}, "sites": [["Ga", "4d", 0, 0.5, 0.25], ["Ga", "4e", 0, 0, 0.3893], ["Sn", "2a", 0, 0, 0]], "relaxed_in": "r²SCAN", "starting_structure": "a calculated one from the Alexandria database"}, "values": {"sites": {"Ga1": {"Vzz_1e21_V_per_m2": -1.79, "asymmetry": 0.0, "Vzz_axis": "along c", "isotope": "69Ga", "quadrupole_coupling_size_MHz": 7.38, "highest_NQR_line_MHz": 3.69}, "Ga2": {"Vzz_1e21_V_per_m2": -5.2, "asymmetry": 0.0, "Vzz_axis": "along c (towards a neighbouring Ga)", "isotope": "69Ga", "quadrupole_coupling_size_MHz": 21.5, "highest_NQR_line_MHz": 10.8}, "Sn": {"Vzz_1e21_V_per_m2": -2.08, "asymmetry": 0.0}}}, "ground_state": {"method": "r²SCAN", "program": "dft", "energy_above_hull_meV_per_atom": 133, "magnetic_order": "none"}, "notes_on_the_results": {"notes": ["By Löwdin's projections, Ga1's p orbital along the axis of Vzz holds 0.65 electrons, and the two across it 0.60 each on average; Ga2's p orbital along the axis of Vzz holds 0.76 electrons, and the two across it 0.70 each on average. These counts move charge from anions to cations, so they compare only between sites with like neighbours, and to about 0.03 electron. In our tests an imbalance of under 0.2 electron followed the gradient poorly.", "At Sn, a coarser mesh of k-points may change the gradient by up to a quarter, or by 0.04 × 10²¹ V/m² where it is small."]}, "run_times": {"this_property": ["r²SCAN single point with electric field gradients, 2 runs (5 atoms): 19 s (1,944 k-points) and 30 s (4,000 k-points) on 4 vCPUs (Intel Xeon).", "r²SCAN single point (5 atoms, 864 k-points): 14 s on 4 vCPUs (Intel Xeon).", "Together these used 4.2 vCPU-minutes."]}}